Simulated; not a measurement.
{"material": "amorphous SiO₂/largely crystalline HfO₂ with an oxide layer of Tm, at 3.6×10¹⁴ cations/cm²", "family": "thinner and thicker dipole layers between amorphous silica and largely crystalline hafnia", "design": {"dopant": "Tm", "codopant": null, "share": 50, "cations": 4}, "added_cations_1e14_per_cm2": {"Tm": 3.63}, "method": "Learned potentials made this structure. NEP89 quenched the two films, and PET-MAD relaxed them, and then, with every mass set to 25 u, melted the middle of the stack at 5000 K, held it at 3200 K for 4.5 ps, cooled it to 1400 K in 9 ps and then to 100 K, and relaxed it. r²SCAN in our DFT code at 500 eV (PAW, Γ point, dipole correction) then relaxed it for up to 12 steps, towards 0.12 eV/Å. Atoms tagged 0 stayed where the potentials put them, and those tagged 2 moved as one body. The undoped stacks' and crystalline oxides' values were calculated beforehand in our DFT code, with the same PAW files. A threshold shift is the vacuum step of a blank, which is the same stack with a layer of HfO₂, less this stack's. The learned potential is poor for open 4f shells, so it melted Lu in place of Tm, and only the DFT relaxation tells the two apart. There Tm is trivalent, with its 4f electrons held in the core, so their levels are left out of the gap. The blank's layer has as many cations as this one. What HSE06 adds to the blank is taken from a blank with eight. No cell was tested for whether bonds still join the silica to the hafnia.", "check_against_measurements": "At this dose the method failed its check. With La, Al and Y, mean shifts from the blank were 0.165 V off, where predicting no shift gives 0.166, though the three came out in the measured order. From the stack with no layer, which wasn't the check's zero, they were 0.05 V off. The measured values were interpolated or scaled from other doses, and the other elements and quantities are unchecked at this one. No measured shift was compared for Tm.", "limits": "There is no silicon channel, gate metal or fixed charge, and the layer was put at the interface by hand. The potentials have no explicit long-range electrostatics. PET-MAD's energies favour large dipoles more than r²SCAN's do, so it probably exaggerates differences between layers. The slab's free faces can set its gap. The melt's height is fixed by an assumed volume for each oxide, which the added thickness mostly repeats.", "note": "This is one small glass. Its step scatters from glass to glass by 0.6 to 1.2 V, depending on the layer, so only the mean of many is a prediction. A state's shares are as our DFT code divides it among the atoms, and another division would give other shares.", "caution": "Some of these results are doubtful; see the notes after them.", "zero_of_the_shifts": "The blank only adds HfO₂ to HfO₂, which should shift nothing, yet its vacuum step lies 0.21 ± 0.05 V from that of the stack with no layer, for an unknown cause. So the zero of these shifts is unsure by about that much, and those from the blank were mostly more negative than the measured ones. This layer's mean shift is negative from the blank and positive from the stack with no layer, so the calculation doesn't show which way it moves a threshold.", "threshold_shift_of_all_cells_V": {"mean": -0.012, "standard_error": 0.068, "cells": 128, "mean_from_the_stack_with_no_layer": 0.201}, "r2SCAN": {"vacuum_step_hafnia_less_silica_eV": -1.868, "slab_gap_eV": 3.667, "highest_filled_state_shares": {"O": 0.95, "Si": 0.03, "Hf": 0.0, "Tm": 0.01}, "lowest_empty_state_shares": {"O": 0.39, "Si": 0.0, "Hf": 0.6, "Tm": 0.01}, "threshold_shift_V": 1.577, "largest_force_left_eV_per_angstrom": 0.574, "dopants": {"Tm": {"effective_coordination_number": 4.92, "oxygen_bond_angstrom": 2.192, "share_of_its_oxygens_on_Si": 0.5, "share_of_its_oxygens_on_Hf": 0.6}}, "Si_O_Si_bridges": 40, "oxygens_on_one_Si": 15, "O_O_bonds": 0}, "structure_from_the_learned_potentials": {"cell_angstrom": [10.5, 10.5, 28.0], "elements": "O O O O Si O O Si O Si O Si O O O O O Si Si O O Si Si Si O Si O O O Si O O O Si Si O O O Si O Si O O Si O Si O O Si O O O O O Si O O O O O O Si O Si Si O O O Si O O Si O O Hf O O O O O Hf O Hf Hf O O O Hf Hf O Hf Hf O O Hf Hf O O O O O O O O O Hf O O Hf Hf O O O O O O O Hf O O O Hf Hf Hf O Hf Hf O O O Hf O O O Hf O O O Hf O Hf O Hf O O O Tm Tm O O O Tm Tm O", "tags": "1110101011001110101010100111111101010000011100000000000110011100111100011122121222121121222221111111221212212122121121211121112222122112211121221111111111", "positions_angstrom": [[6.302, 4.641, 11.414], [7.997, 8.128, 10.028], [9.474, 6.529, 11.876], [5.884, 2.443, 5.673], [0.695, 0.468, 10.915], [0.564, 1.267, 5.588], [6.294, 0.053, 14.886], [8.22, 1.629, 8.473], [8.831, 5.849, 9.448], [6.378, 3.473, 12.577], [4.979, 0.571, 7.438], [3.121, 4.092, 7.856], [4.694, 5.956, 13.013], [0.639, 9.597, 9.978], [2.532, 6.282, 11.639], [8.508, 2.124, 5.433], [0.557, 8.022, 13.652], [9.2, 8.319, 6.05], [1.57, 8.486, 9.177], [8.0, 7.351, 5.444], [5.41, 0.578, 10.148], [5.835, 0.018, 8.691], [8.201, 7.824, 11.618], [1.862, 1.843, 8.95], [3.276, 1.653, 5.804], [4.509, 7.866, 9.18], [8.335, 1.96, 10.003], [3.004, 5.061, 9.21], [0.669, 4.77, 10.454], [1.95, 5.766, 10.257], [7.515, 2.297, 12.453], [1.102, 7.033, 9.666], [7.012, 6.582, 7.721], [9.654, 5.231, 10.7], [3.934, 6.487, 6.343], [3.147, 8.674, 9.63], [9.583, 1.3, 7.67], [5.411, 6.386, 5.648], [4.66, 1.943, 6.623], [0.157, 7.94, 5.401], [6.974, 6.236, 6.12], [8.756, 8.996, 12.48], [3.078, 2.028, 9.948], [8.809, 2.3, 11.47], [1.915, 0.639, 7.858], [9.534, 1.0, 6.066], [1.792, 3.168, 7.988], [2.84, 7.321, 5.483], [8.152, 7.243, 8.681], [7.395, 0.229, 8.285], [2.162, 9.77, 5.598], [4.149, 7.168, 7.784], [7.429, 4.682, 5.802], [3.195, 5.057, 6.568], [1.643, 8.293, 5.98], [1.93, 0.326, 11.909], [5.026, 6.856, 10.366], [9.048, 9.944, 5.799], [7.467, 2.858, 7.715], [9.15, 3.893, 11.479], [6.876, 7.103, 12.159], [5.646, 6.134, 11.705], [4.41, 3.12, 7.712], [1.981, 0.748, 6.213], [4.884, 9.765, 15.172], [0.554, 1.688, 9.872], [5.67, 8.899, 8.778], [4.194, 8.773, 14.105], [7.337, 3.072, 6.107], [9.196, 7.953, 7.653], [1.437, 8.235, 7.577], [10.135, 6.683, 13.554], [2.098, 2.701, 16.923], [0.297, 8.553, 18.976], [2.168, 0.468, 22.171], [0.415, 6.867, 22.595], [4.908, 2.821, 12.781], [2.171, 9.715, 20.587], [8.884, 1.266, 17.695], [5.669, 9.722, 20.584], [9.167, 0.469, 22.169], [5.668, 7.195, 20.784], [0.328, 1.402, 16.23], [5.668, 0.472, 22.168], [7.357, 3.288, 18.97], [10.244, 3.336, 15.973], [5.668, 1.945, 20.778], [9.359, 9.963, 18.603], [7.419, 8.309, 21.067], [7.419, 4.426, 22.54], [5.668, 5.721, 22.172], [0.42, 3.054, 21.069], [3.919, 4.426, 22.544], [0.362, 3.333, 18.931], [2.188, 4.206, 18.464], [1.357, 4.43, 15.391], [4.893, 3.382, 16.309], [5.857, 5.837, 16.253], [3.648, 0.278, 18.404], [3.94, 3.085, 18.871], [0.418, 4.424, 22.54], [9.169, 7.19, 20.774], [1.402, 5.364, 17.115], [7.421, 6.869, 22.594], [9.135, 0.454, 15.301], [7.419, 3.059, 21.066], [2.168, 7.187, 20.781], [2.799, 3.543, 14.396], [3.917, 8.307, 21.071], [9.031, 3.582, 17.983], [7.418, 9.677, 22.542], [0.417, 9.674, 22.538], [5.993, 0.964, 17.49], [2.168, 1.938, 20.78], [8.551, 5.365, 17.338], [4.029, 8.318, 18.911], [3.916, 6.867, 22.599], [7.432, 1.247, 16.064], [9.169, 1.94, 20.78], [7.515, 9.132, 18.651], [3.833, 5.626, 18.238], [2.156, 9.335, 18.387], [3.918, 3.058, 21.069], [4.513, 4.434, 14.564], [3.273, 5.99, 15.24], [3.977, 7.058, 16.876], [2.168, 5.718, 22.173], [5.668, 4.473, 20.586], [3.918, 1.618, 22.595], [3.92, 9.676, 22.544], [7.644, 5.235, 15.585], [7.417, 1.619, 22.593], [9.166, 9.718, 20.584], [0.731, 0.176, 17.78], [5.513, 9.753, 18.437], [9.169, 4.467, 20.583], [0.418, 1.616, 22.598], [1.152, 0.666, 14.724], [3.905, 1.772, 17.036], [3.867, 0.46, 15.597], [9.168, 5.72, 22.167], [9.873, 1.062, 11.911], [0.419, 8.304, 21.066], [2.17, 4.466, 20.588], [2.395, 8.214, 16.812], [6.615, 4.263, 14.0], [5.608, 4.36, 18.221], [10.227, 10.071, 13.656], [7.675, 3.222, 16.204], [8.834, 6.451, 14.477], [0.709, 5.514, 13.831], [3.978, 1.219, 11.527], [2.825, 7.229, 13.465], [5.196, 8.817, 16.581]]}, "structure_after_r2SCAN": {"cell_angstrom": [10.5, 10.5, 28.0], "elements": "O O O O Si O O Si O Si O Si O O O O O Si Si O O Si Si Si O Si O O O Si O O O Si Si O O O Si O Si O O Si O Si O O Si O O O O O Si O O O O O O Si O Si Si O O O Si O O Si O O Hf O O O O O Hf O Hf Hf O O O Hf Hf O Hf Hf O O Hf Hf O O O O O O O O O Hf O O Hf Hf O O O O O O O Hf O O O Hf Hf Hf O Hf Hf O O O Hf O O O Hf O O O Hf O Hf O Hf O O O Tm Tm O O O Tm Tm O", "tags": "1110101011001110101010100111111101010000011100000000000110011100111100011122121222121121222221111111221212212122121121211121112222122112211121221111111111", "positions_angstrom": [[6.346, 4.592, 11.195], [7.99, 8.125, 10.023], [9.408, 6.439, 11.795], [5.884, 2.443, 5.673], [0.59, 0.424, 10.838], [0.564, 1.267, 5.588], [6.553, -0.454, 14.45], [8.22, 1.629, 8.473], [8.784, 5.819, 9.404], [6.374, 3.397, 12.32], [4.979, 0.571, 7.438], [3.121, 4.092, 7.856], [4.641, 5.756, 12.803], [0.594, 9.581, 9.893], [2.389, 6.076, 11.638], [8.508, 2.124, 5.433], [0.57, 7.739, 13.58], [9.2, 8.319, 6.05], [1.568, 8.469, 9.164], [8.0, 7.351, 5.444], [5.424, 0.554, 10.154], [5.835, 0.018, 8.691], [8.193, 7.765, 11.599], [1.862, 1.843, 8.95], [3.276, 1.653, 5.804], [4.501, 7.88, 9.165], [8.299, 2.0, 9.981], [3.001, 5.03, 9.208], [0.581, 4.696, 10.278], [1.876, 5.682, 10.203], [7.479, 2.194, 12.389], [1.115, 7.019, 9.666], [7.012, 6.582, 7.721], [9.591, 5.155, 10.635], [3.934, 6.487, 6.343], [3.138, 8.692, 9.642], [9.583, 1.3, 7.67], [5.411, 6.386, 5.648], [4.66, 1.943, 6.623], [0.157, 7.94, 5.401], [6.974, 6.236, 6.12], [8.862, 8.864, 12.48], [3.027, 1.866, 10.02], [8.797, 2.24, 11.452], [1.915, 0.639, 7.858], [9.534, 1.0, 6.066], [1.792, 3.168, 7.988], [2.84, 7.321, 5.483], [8.152, 7.243, 8.681], [7.395, 0.229, 8.285], [2.162, 9.77, 5.598], [4.149, 7.168, 7.784], [7.429, 4.682, 5.802], [3.195, 5.057, 6.568], [1.643, 8.293, 5.98], [1.67, 0.142, 12.004], [5.005, 6.834, 10.303], [9.048, 9.944, 5.799], [7.467, 2.858, 7.715], [9.128, 3.838, 11.483], [6.86, 7.027, 12.108], [5.653, 6.062, 11.583], [4.41, 3.12, 7.712], [1.981, 0.748, 6.213], [5.048, 9.414, 14.553], [0.537, 1.69, 9.855], [5.664, 8.904, 8.767], [4.339, 8.539, 13.414], [7.337, 3.072, 6.107], [9.196, 7.953, 7.653], [1.437, 8.235, 7.577], [10.021, 6.512, 13.453], [1.957, 2.322, 16.345], [0.153, 7.849, 18.306], [2.013, -0.176, 21.556], [0.261, 6.222, 21.98], [4.894, 2.721, 12.443], [2.017, 9.071, 19.971], [8.634, 0.474, 17.115], [5.514, 9.078, 19.968], [9.012, -0.175, 21.554], [5.514, 6.551, 20.169], [0.132, 1.091, 16.244], [5.513, -0.172, 21.552], [7.265, 2.687, 18.42], [10.028, 3.042, 15.741], [5.513, 1.301, 20.162], [9.16, 9.178, 17.999], [7.264, 7.665, 20.452], [7.264, 3.782, 21.925], [5.513, 5.077, 21.557], [0.265, 2.41, 20.454], [3.765, 3.782, 21.928], [0.245, 2.678, 18.328], [2.113, 3.701, 17.928], [1.158, 4.023, 14.991], [4.683, 2.989, 15.738], [5.745, 5.573, 16.079], [3.44, -0.245, 17.608], [3.805, 2.481, 18.262], [0.263, 3.78, 21.925], [9.014, 6.546, 20.159], [1.23, 4.944, 16.729], [7.266, 6.225, 21.979], [9.224, 0.596, 14.729], [7.264, 2.414, 20.451], [2.013, 6.543, 20.166], [2.546, 3.15, 13.826], [3.762, 7.663, 20.456], [8.923, 3.424, 17.629], [7.264, 9.032, 21.927], [0.262, 9.03, 21.922], [5.805, 0.575, 16.902], [2.014, 1.293, 20.164], [8.366, 5.194, 17.134], [3.863, 7.819, 18.304], [3.761, 6.223, 21.984], [7.42, 0.98, 15.555], [9.015, 1.296, 20.164], [7.254, 8.445, 18.131], [3.709, 5.066, 17.812], [1.955, 8.854, 17.729], [3.763, 2.414, 20.453], [4.264, 4.038, 14.053], [3.111, 5.523, 14.903], [3.906, 6.566, 16.538], [2.013, 5.074, 21.557], [5.513, 3.829, 19.97], [3.763, 0.973, 21.98], [3.765, 9.032, 21.929], [7.504, 5.064, 15.331], [7.262, 0.975, 21.977], [9.011, 9.074, 19.969], [0.466, -0.213, 17.786], [5.372, 9.341, 17.812], [9.014, 3.823, 19.968], [0.263, 0.972, 21.983], [1.246, -0.076, 15.185], [3.729, 1.274, 16.295], [4.12, 0.281, 14.642], [9.013, 5.076, 21.551], [9.801, 0.973, 11.821], [0.264, 7.66, 20.451], [2.016, 3.822, 19.972], [2.347, 7.781, 16.144], [6.504, 4.155, 13.756], [5.512, 3.755, 17.654], [10.512, 9.897, 13.486], [7.474, 3.031, 15.936], [8.709, 6.393, 14.387], [0.365, 5.162, 13.602], [3.936, 0.936, 11.557], [2.785, 7.077, 13.369], [5.07, 8.462, 15.972]]}, "notes_on_the_results": {"known_limit": "Where our DFT code holds a lanthanide's 4f shell in the core, it uses pslibrary's PAW files with an added f projector. That projector was set by agreement with VASP, so a repeat in VASP isn't wholly independent. "}, "run_times": ["melt and quench of 2 cells with the learned potential PET-MAD, 64 runs (154 atoms): 1,906 to 5,126 s each on 4 vCPUs (AMD EPYC, Intel Xeon).", "r²SCAN relaxation in our DFT code, 128 runs (154 atoms): 114 to 823 s each on 16 vCPUs (AMD EPYC, Intel Xeon).", "HSE06 single point in our DFT code, 4 runs (154 atoms): 477 to 564 s each on 16 vCPUs (AMD EPYC)."]}